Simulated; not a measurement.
{"material": "Pnnm PtGe₂(010) on P2₁/m MoTe₂(001)", "family": "joints between two conductors", "design": {"substrate": "MoTe2 P2_1/m", "film": "PtGe2", "fit": 1}, "method": "One abrupt interface between two stoichiometric slabs in vacuum, at 0 K, with the film strained to the substrate. Indices are on the axes of each space group's standard setting. Each crystal was relaxed beforehand in r²SCAN+rVV10 in VASP. The learned potential PET-MAD ranked its faces and endings, and with D3 chose the arrangement, and but for magnetic metals and some other magnets set the film's thinning and inner displacements and each slab's far face, which DFT holds as they are. r²SCAN+rVV10 in our DFT code (PAW, 480 eV, dipole correction) relaxed up to 6 Å on each side of the interface, and the same atoms of each slab alone, for up to three pairs of endings. The values are those of the pair with the highest work of separation less the cost of its two cuts, which is the potential's less what the bare slabs gain in DFT.", "check_against_measurements": {"summary": "The works were compared with published values for 30 pairs. The 6 pairs of solid elements, whose values rest on estimated surface energies, were 0.27 J/m² off (root mean square), but the 24 of a metal on a carbide, nitride or boride, mostly measured as liquid drops and then raised by 28% (the median by which the solid metals' calculated surface energies exceed their liquids' measured surface tensions), were 1.3 J/m² too high on average, and their differences hardly beat predicting none (1.15 against 1.26 J/m²). The work functions of 41 faces, nearly all of elements, were 0.31 eV off, and 0.11 eV too low on average. Works between other compounds, and the distance, are unchecked. About a fifth of the library was added after this comparison: most of its magnets, ordered alloys and semimetals, every crystal of over 24 atoms, and those with Pr, Nd or a noble gas.", "properties": {"work of separation": {"bar": "missed, with an error in a change of 1.18 J/m², against a bar of 0.45 and 1.44 for predicting no change", "least_change_taken_as_resolved": "1.45 J/m²"}, "contact potential": {"bar": "missed, with an error in a change of 0.41 eV, against a bar of 0.30 and 0.82 for predicting no change", "least_change_taken_as_resolved": "0.45 eV"}}}, "warnings": ["Nothing tests how far the two crystals would react in time, or whether this interface could be grown. Other faces, endings or oxygen contents can give very different values."], "caution": "Some of these results are doubtful; see the notes after them.", "substrate": {"formula": "MoTe2", "space_group": "P2_1/m", "lattice_lengths_A": [6.331, 3.497, 14.167], "face": "(001)", "cells_in_the_ending": 1, "outer_planes_before_relaxing": "Te, Te at 0.6 Å, Mo₂ at 2.1 Å", "on_the_relaxed_bare_face": "each element's outermost atom lies at a depth of 0.0 Å for Te and 1.9 Å for Mo", "bare_work_function_eV": 4.74}, "film": {"formula": "PtGe2", "space_group": "Pnnm", "lattice_lengths_A": [5.759, 6.216, 2.939], "face": "(010)", "cells_in_the_ending": 1, "outer_planes_before_relaxing": "Ge, Pt at 0.8 Å, Ge at 1.6 Å", "on_the_relaxed_bare_face": "each element's outermost atom lies at a depth of 0.0 Å for Ge and 0.8 Å for Pt", "note": "The lattice lengths are the unstrained crystal's, and the bare levels the strained film's.", "bare_work_function_eV": 4.68}, "fit": "9 cells of PtGe₂(010) on 7 of MoTe₂(001), with [201] along [130], in 155.0 Å² and 192 atoms; the film is strained by +4.7% and −2.8% in the plane and −0.6% along its normal", "values": {"work_of_separation_J_per_m2": 0.62, "shortest_distance_across_A": 2.68, "contact_potential_eV": -0.06}, "standard_errors": {"contact_potential_eV": 0.02, "shortest_distance_across_A": 0.04}, "definitions": {"work_of_separation_J_per_m2": "The energy to part the interface into two relaxed slabs, with the film still strained.", "shortest_distance_across_A": "The shortest distance between an atom of the substrate and one of the film.", "contact_potential_eV": "The film's work function less the substrate's, on the bare faces that join.", "standard_errors": "Rough allowances for tied endings, a field in a slab, charge in r²SCAN's bands or a semimetal's gap on the k-mesh. They aren't statistical, and leave out the method's own error."}, "search": ["the learned potential PET-MAD, with D3's dispersion, relaxed 32 placings of 2 pairs of endings, and has a work of separation of 0.67 J/m² for this one", "MoTe₂ ends, before relaxing and in one cell of its face, in Te, Te at 0.6 Å, Mo₂ at 2.1 Å", "PtGe₂ ends, before relaxing and in one cell of its face, in Ge, Pt at 0.8 Å, Ge at 1.6 Å"], "other_endings": ["in the same DFT with MoTe₂ ending in another arrangement of the same planes, which ranks 0.00 J/m² behind: contact potential −0.09 eV and work of separation 0.62 J/m², with a bare work function of 4.77 eV for MoTe₂ and Ge–Te nearest across (its joined cell's furthest atom, of Ge, moved 0.47 Å)", "another pair of endings ties with the first, in this ranking or in the potential's alone, so its values could have come first"], "bonding": "shortest distance across 2.68 Å (Ge–Te, the film's atom first); contacts within 1.17 times their covalent radii and 0.7 Å of both atoms' shortest: Ge–Te 5.2 per nm² at 2.68–2.95 Å, Pt–Te 1.9 per nm² at 2.93–3.02 Å", "structure": {"cell_A": [[-10.492, 6.331, 0.0], [-3.497, -12.662, 0.0], [0.0, 0.0, 38.4]], "symbols": "Te Te Mo Mo Te Te Te Te Mo Mo Te Te Te Te Mo Mo Te Te Te Te Mo Mo Te Te Te Te Mo Mo Te Te Te Te Mo Mo Te Te Te Te Mo Mo Te Te Te Te Mo Mo Te Te Te Te Mo Mo Te Te Te Te Mo Mo Te Te Te Te Mo Mo Te Te Te Te Mo Mo Te Te Te Te Mo Mo Te Te Te Te Mo Mo Te Te Ge Pt Ge Ge Pt Ge Ge Pt Ge Ge Pt Ge Ge Pt Ge Ge Pt Ge Ge Pt Ge Ge Pt Ge Ge Pt Ge Ge Pt Ge Ge Pt Ge Ge Pt Ge Ge Pt Ge Ge Pt Ge Ge Pt Ge Ge Pt Ge Ge Pt Ge Ge Pt Ge Ge Pt Ge Ge Pt Ge Ge Pt Ge Ge Pt Ge Ge Pt Ge Ge Pt Ge Ge Pt Ge Ge Pt Ge Ge Pt Ge Ge Pt Ge Ge Pt Ge Ge Pt Ge Ge Pt Ge Ge Pt Ge Ge Pt Ge Ge Pt Ge Ge Pt Ge Ge Pt Ge", "substrate_atoms": 84, "positions_from_the_learned_potential_A": [[-7.87, -2.7, 7.27], [-9.62, -5.89, 7.84], [-9.62, -2.03, 9.22], [-7.87, -4.32, 9.42], [-7.88, -0.47, 10.77], [-9.62, -3.66, 11.37], [-9.67, 0.15, 14.21], [-7.92, -3.04, 14.72], [-8.15, -0.63, 16.25], [-9.52, -4.6, 16.34], [-9.69, -2.16, 17.88], [-7.82, -5.32, 18.26], [-7.87, 3.63, 7.27], [-9.62, 0.44, 7.84], [-9.62, 4.3, 9.22], [-7.87, 2.01, 9.42], [-11.37, -6.8, 10.77], [-9.62, 2.67, 11.37], [-13.11, -6.35, 14.43], [-7.82, 3.31, 14.71], [-11.1, -6.9, 16.22], [-9.39, 1.79, 16.36], [-9.5, 4.27, 17.6], [-7.88, 1.0, 18.43], [-4.37, -2.7, 7.27], [-6.12, -5.89, 7.84], [-6.12, -2.03, 9.22], [-4.37, -4.32, 9.42], [-4.38, -0.47, 10.77], [-6.12, -3.66, 11.37], [-6.17, 0.01, 14.4], [-4.43, -3.04, 14.7], [-4.16, -0.62, 16.18], [-6.15, -4.58, 16.31], [-6.16, -2.04, 17.48], [-4.51, -5.27, 18.37], [-7.87, -9.03, 7.27], [-6.12, 0.44, 7.84], [-9.62, -8.36, 9.22], [-4.37, 2.01, 9.42], [-7.88, -6.8, 10.77], [-6.12, 2.67, 11.37], [-9.56, -6.24, 14.17], [-7.87, -9.51, 14.93], [-7.88, -6.96, 16.17], [-6.36, 1.74, 16.38], [-9.58, -8.48, 17.81], [-4.36, 1.17, 18.06], [-0.87, -2.7, 7.27], [-2.62, -5.89, 7.84], [-2.62, -2.03, 9.22], [-11.37, 2.01, 9.42], [-0.88, -0.47, 10.77], [-2.62, -3.66, 11.37], [-2.57, 0.1, 14.19], [-0.93, -3.15, 14.95], [-1.06, -0.67, 16.3], [-2.95, -4.56, 16.35], [-2.75, -2.15, 17.91], [-11.46, 1.24, 18.09], [-4.37, -9.03, 7.27], [-2.62, 0.44, 7.84], [-6.12, -8.36, 9.22], [-4.37, -10.65, 9.42], [-4.38, -6.8, 10.77], [-6.12, -9.99, 11.37], [-6.17, -6.28, 14.19], [-4.32, -9.39, 14.73], [-4.52, -6.89, 16.18], [-5.86, -10.93, 16.35], [-6.1, -8.51, 17.74], [-4.35, -11.73, 18.43], [-11.37, -2.7, 7.27], [-13.11, -5.89, 7.84], [-2.62, -8.36, 9.22], [-11.37, -4.32, 9.42], [-11.37, -0.47, 10.77], [-13.11, -3.66, 11.37], [-2.64, -6.27, 14.31], [-11.38, -3.09, 14.89], [-11.27, -0.59, 16.21], [-13.22, -4.62, 16.42], [-2.69, -8.42, 17.59], [-11.31, -5.21, 18.26], [-7.33, 1.41, 31.13], [-6.92, -0.96, 30.28], [-4.49, -1.29, 29.67], [-7.59, -0.23, 28.02], [-3.8, -2.0, 27.31], [-6.19, -1.68, 26.52], [-7.38, 1.47, 24.99], [-6.86, -0.98, 24.17], [-4.46, -1.3, 23.44], [-7.6, -0.33, 21.83], [-3.76, -1.96, 21.12], [-6.14, -1.74, 20.23], [-9.28, -0.7, 31.13], [-8.86, -3.07, 30.28], [-6.44, -3.4, 29.67], [-9.54, -2.34, 28.02], [-5.74, -4.11, 27.31], [-8.13, -3.79, 26.52], [-9.26, -0.64, 25.02], [-8.83, -3.07, 24.23], [-6.39, -3.41, 23.47], [-9.56, -2.33, 21.97], [-5.61, -4.07, 21.21], [-8.01, -3.6, 20.51], [-3.06, -2.81, 31.13], [-2.64, -5.18, 30.28], [-10.71, 0.82, 29.67], [-3.32, -4.45, 28.02], [-10.01, 0.11, 27.31], [-1.92, -5.91, 26.52], [-3.09, -2.72, 24.99], [-2.62, -5.15, 24.22], [-10.69, 0.83, 23.58], [-3.28, -4.39, 21.91], [-10.09, 0.05, 21.33], [-1.95, -6.04, 20.56], [-11.22, -2.81, 31.13], [-10.8, -5.18, 30.28], [-8.38, -5.51, 29.67], [-11.48, -4.45, 28.02], [-7.68, -6.22, 27.31], [-10.08, -5.91, 26.52], [-11.22, -2.75, 25.02], [-10.8, -5.18, 24.23], [-8.37, -5.5, 23.48], [-11.58, -4.44, 21.99], [-7.64, -6.02, 21.19], [-10.08, -5.98, 20.81], [-5.0, -4.92, 31.13], [-4.59, -7.29, 30.28], [-2.16, -7.62, 29.67], [-5.26, -6.56, 28.02], [-11.96, -2.0, 27.31], [-3.86, -8.02, 26.52], [-5.02, -4.85, 25.0], [-4.58, -7.27, 24.19], [-2.16, -7.62, 23.54], [-5.26, -6.55, 21.84], [-11.94, -2.06, 21.3], [-3.76, -8.04, 20.28], [-13.16, -4.92, 31.13], [-9.25, 5.37, 30.28], [-10.32, -7.62, 29.67], [-13.42, -6.56, 28.02], [-9.62, -8.33, 27.31], [-8.52, 4.65, 26.52], [-13.2, -4.86, 25.0], [-9.23, 5.37, 24.18], [-10.35, -7.66, 23.41], [-13.45, -6.55, 21.86], [-9.85, -8.39, 21.06], [-8.73, 4.5, 20.31], [-6.94, -7.03, 31.13], [-6.53, -9.4, 30.28], [-4.1, -9.73, 29.67], [-7.2, -8.67, 28.02], [-3.41, -10.44, 27.31], [-5.8, -10.13, 26.52], [-6.97, -6.93, 24.99], [-6.56, -9.35, 24.19], [-4.13, -9.71, 23.52], [-7.42, -8.48, 21.91], [-3.44, -10.37, 21.26], [-5.83, -9.93, 20.66], [-1.12, -0.7, 31.13], [-11.19, 3.26, 30.28], [-8.77, 2.93, 29.67], [-1.38, -2.34, 28.02], [-8.07, 2.22, 27.31], [-10.47, 2.54, 26.52], [-1.14, -0.6, 25.0], [-11.17, 3.3, 24.21], [-8.75, 2.89, 23.42], [-1.43, -2.22, 21.93], [-8.16, 2.08, 21.12], [-10.56, 2.46, 20.64], [-8.89, -9.14, 31.13], [-4.98, 1.15, 30.28], [-2.55, 0.82, 29.67], [-5.65, 1.88, 28.02], [-1.85, 0.11, 27.31], [-4.25, 0.43, 26.52], [-8.95, -9.05, 24.98], [-4.99, 1.18, 24.2], [-2.56, 0.84, 23.5], [-5.76, 1.95, 21.92], [-1.87, 0.26, 21.2], [-4.28, 0.43, 20.65]], "relaxed_positions_A": [[-7.87, -2.7, 7.27], [-9.62, -5.89, 7.84], [-9.62, -2.03, 9.22], [-7.87, -4.32, 9.42], [-7.88, -0.47, 10.77], [-9.62, -3.66, 11.37], [-9.63, 0.06, 14.37], [-7.87, -3.05, 14.89], [-7.95, -0.6, 16.36], [-9.51, -4.64, 16.47], [-9.63, -2.19, 17.91], [-7.81, -5.38, 18.38], [-7.87, 3.63, 7.27], [-9.62, 0.44, 7.84], [-9.62, 4.3, 9.22], [-7.87, 2.01, 9.42], [-11.37, -6.8, 10.77], [-9.62, 2.67, 11.37], [-13.09, -6.35, 14.51], [-7.84, 3.26, 14.89], [-11.14, -6.92, 16.34], [-9.43, 1.71, 16.52], [-9.51, 4.19, 17.8], [-7.89, 0.98, 18.58], [-4.37, -2.7, 7.27], [-6.12, -5.89, 7.84], [-6.12, -2.03, 9.22], [-4.37, -4.32, 9.42], [-4.38, -0.47, 10.77], [-6.12, -3.66, 11.37], [-6.16, 0.06, 14.41], [-4.4, -3.05, 14.89], [-4.3, -0.58, 16.29], [-6.13, -4.65, 16.46], [-6.13, -2.15, 17.71], [-4.48, -5.3, 18.5], [-7.87, -9.03, 7.27], [-6.12, 0.44, 7.84], [-9.62, -8.36, 9.22], [-4.37, 2.01, 9.42], [-7.88, -6.8, 10.77], [-6.12, 2.67, 11.37], [-9.54, -6.29, 14.32], [-7.85, -9.55, 15.05], [-7.83, -7.0, 16.29], [-6.34, 1.7, 16.53], [-9.57, -8.51, 17.94], [-4.37, 1.15, 18.25], [-0.87, -2.7, 7.27], [-2.62, -5.89, 7.84], [-2.62, -2.03, 9.22], [-11.37, 2.01, 9.42], [-0.88, -0.47, 10.77], [-2.62, -3.66, 11.37], [-2.55, 0.03, 14.36], [-0.9, -3.15, 15.09], [-0.96, -0.65, 16.41], [-2.88, -4.62, 16.5], [-2.74, -2.18, 17.97], [-11.44, 1.16, 18.29], [-4.37, -9.03, 7.27], [-2.62, 0.44, 7.84], [-6.12, -8.36, 9.22], [-4.37, -10.65, 9.42], [-4.38, -6.8, 10.77], [-6.12, -9.99, 11.37], [-6.13, -6.33, 14.32], [-4.34, -9.43, 14.88], [-4.44, -6.93, 16.3], [-5.89, -10.99, 16.52], [-6.07, -8.54, 17.87], [-4.35, -11.77, 18.58], [-11.37, -2.7, 7.27], [-13.11, -5.89, 7.84], [-2.62, -8.36, 9.22], [-11.37, -4.32, 9.42], [-11.37, -0.47, 10.77], [-13.11, -3.66, 11.37], [-2.65, -6.27, 14.38], [-11.38, -3.12, 15.02], [-11.36, -0.59, 16.32], [-13.24, -4.66, 16.56], [-2.69, -8.5, 17.78], [-11.29, -5.24, 18.4], [-7.33, 1.36, 31.26], [-6.91, -1.01, 30.4], [-4.49, -1.34, 29.79], [-7.59, -0.28, 28.15], [-3.79, -2.05, 27.43], [-6.18, -1.74, 26.64], [-7.38, 1.41, 25.12], [-6.85, -1.03, 24.3], [-4.47, -1.34, 23.6], [-7.6, -0.33, 22.0], [-3.8, -2.01, 21.25], [-6.18, -1.8, 20.46], [-9.27, -0.75, 31.26], [-8.85, -3.12, 30.4], [-6.43, -3.45, 29.79], [-9.53, -2.39, 28.15], [-5.73, -4.16, 27.43], [-8.13, -3.85, 26.64], [-9.26, -0.68, 25.13], [-8.85, -3.11, 24.36], [-6.42, -3.45, 23.63], [-9.58, -2.33, 22.12], [-5.66, -4.13, 21.37], [-8.08, -3.64, 20.7], [-3.05, -2.86, 31.26], [-2.64, -5.23, 30.4], [-10.7, 0.77, 29.79], [-3.31, -4.5, 28.15], [-10.01, 0.06, 27.43], [-1.91, -5.96, 26.64], [-3.07, -2.76, 25.12], [-2.63, -5.18, 24.35], [-10.71, 0.8, 23.73], [-3.32, -4.42, 22.07], [-10.07, 0.06, 21.48], [-1.97, -6.06, 20.76], [-11.21, -2.86, 31.26], [-10.8, -5.23, 30.4], [-8.37, -5.56, 29.79], [-11.47, -4.5, 28.15], [-7.67, -6.27, 27.43], [-10.07, -5.96, 26.64], [-11.23, -2.78, 25.14], [-10.8, -5.22, 24.37], [-8.38, -5.54, 23.64], [-11.56, -4.45, 22.16], [-7.69, -6.07, 21.32], [-10.13, -5.96, 20.92], [-4.99, -4.97, 31.26], [-4.58, -7.34, 30.4], [-2.15, -7.67, 29.79], [-5.25, -6.61, 28.15], [-11.95, -2.05, 27.43], [-3.85, -8.07, 26.64], [-5.02, -4.9, 25.12], [-4.58, -7.33, 24.33], [-2.18, -7.63, 23.7], [-5.28, -6.59, 22.0], [-11.96, -2.08, 21.47], [-3.78, -8.07, 20.47], [-13.15, -4.97, 31.26], [-9.24, 5.32, 30.4], [-10.31, -7.67, 29.79], [-13.41, -6.61, 28.15], [-9.62, -8.38, 27.43], [-8.52, 4.59, 26.64], [-13.19, -4.91, 25.13], [-9.21, 5.31, 24.31], [-10.33, -7.68, 23.55], [-13.44, -6.59, 22.02], [-9.81, -8.38, 21.16], [-8.72, 4.48, 20.49], [-6.94, -7.08, 31.26], [-6.52, -9.45, 30.4], [-4.1, -9.78, 29.79], [-7.2, -8.72, 28.15], [-3.4, -10.49, 27.43], [-5.8, -10.18, 26.64], [-6.97, -6.99, 25.12], [-6.57, -9.43, 24.31], [-4.13, -9.75, 23.7], [-7.42, -8.52, 22.06], [-3.42, -10.4, 21.43], [-5.82, -9.98, 20.92], [-1.11, -0.75, 31.26], [-11.19, 3.21, 30.4], [-8.76, 2.88, 29.79], [-1.37, -2.39, 28.15], [-8.06, 2.17, 27.43], [-10.46, 2.48, 26.64], [-1.12, -0.65, 25.13], [-11.18, 3.26, 24.32], [-8.75, 2.86, 23.6], [-1.45, -2.25, 22.06], [-8.14, 2.1, 21.28], [-10.57, 2.45, 20.8], [-8.88, -9.2, 31.26], [-4.97, 1.1, 30.4], [-2.54, 0.77, 29.79], [-5.64, 1.83, 28.15], [-1.85, 0.06, 27.43], [-4.24, 0.37, 26.64], [-8.94, -9.1, 25.11], [-4.99, 1.13, 24.34], [-2.57, 0.79, 23.66], [-5.76, 1.92, 22.06], [-1.87, 0.22, 21.34], [-4.28, 0.39, 20.83]], "largest_force_eV_per_A": 0.077}, "notes_on_the_results": {"warnings": ["MoTe₂ has few states at its Fermi level, which its faces, strain or doping can therefore move, and it's calculated without spin–orbit coupling."]}, "run_times": ["structure search with the learned potential PET-MAD and D3 (192 atoms): 346 s on 16 vCPUs (AMD EPYC).", "r²SCAN+rVV10 relaxation of a slab in our DFT code, 5 runs (84 to 192 atoms): 98 to 1,769 s each on 16 vCPUs (AMD EPYC, Intel Xeon).", "r²SCAN+rVV10 single point of a slab in our DFT code, 2 runs (192 atoms): 416 to 430 s each on 60 vCPUs (AMD EPYC, Intel Xeon).", "r²SCAN+rVV10 single point of a slab in our DFT code, 3 runs (84 to 108 atoms): 156 to 330 s each on 16 vCPUs (AMD EPYC, Intel Xeon)."]}